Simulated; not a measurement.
{"formula": "Fe2NbS3", "space_group": "P2_1/m", "property": "electric field gradients and quadrupole couplings", "method": {"name": "r²SCAN+rVV10", "program": "dft", "known_error": "In our tests on 74 crystals, none a known magnet or with a U, 83 quadrupole couplings lay typically 10% from the measured ones, but small ones can be far off, and in four salts with nearly degenerate d orbitals Fe's Mössbauer splittings were mostly 1.6 to 3 times too large."}, "notes": ["The gradients are for atoms at rest. Vzz is the tensor's principal value of largest size. A coupling is the size of eQVzz/h, for the isotope's tabulated quadrupole moment Q (Stone, IAEA, INDC(NDS)-0833, 2021). A site's number counts its element's sites in the structure's order.", "The gradients are those of the magnetic state, whose order, uneven filling of the orbitals or slight distortion can give a site a gradient or an asymmetry that the structure's symmetry forbids. Where it makes a site's atoms differ, the largest is given. An NQR line leaves out the hyperfine field of that order, which would split it.", "The remaining notes are on the crystal's structure and ground state.", "Without a U, r²SCAN+rVV10 can turn an insulating sulfide or selenide with moments into a metal, as r²SCAN did GaV₄S₈ in our tests, though most such metals had no gap in HSE06 either.", "r²SCAN+rVV10 can give a metal moments that are too large, or that the real one lacks, and can choose the wrong order.", "r²SCAN puts the magnetic metals Cr, Fe and Co too low in energy beside many of their compounds, so this crystal's energy above the hull may be too high."], "caution": "Some of these results are doubtful; see the notes after them.", "structure": {"cell": {"a": 6.893, "b": 3.415, "c": 9.469, "beta": 99.58}, "sites": [["Fe", "2e", 0.0556, 0.25, 0.4281], ["Fe", "2e", 0.5965, 0.25, 0.085], ["Nb", "2e", 0.2574, 0.25, 0.7092], ["S", "2e", 0.5902, 0.25, 0.8369], ["S", "2e", 0.7177, 0.25, 0.4899], ["S", "2e", 0.9278, 0.25, 0.1793]], "relaxed_in": "r²SCAN+rVV10", "starting_structure": "a guess, made by putting other elements into a known structure and scaling its cell"}, "values": {"sites": {"Fe1": {"Vzz_1e21_V_per_m2": 4.65, "asymmetry": 0.14}, "Fe2": {"Vzz_1e21_V_per_m2": -1.76, "asymmetry": 0.46}, "Nb": {"Vzz_1e21_V_per_m2": -6.89, "asymmetry": 0.45, "Vzz_axis": "at 17° to its shortest bond (to S)", "isotope": "93Nb", "quadrupole_coupling_size_MHz": 53.3, "highest_NQR_line_MHz": 8.74}, "S1": {"Vzz_1e21_V_per_m2": -2.94, "asymmetry": 0.14, "isotope": "33S", "quadrupole_coupling_size_MHz": 4.93, "highest_NQR_line_MHz": 2.47}, "S2": {"Vzz_1e21_V_per_m2": 3.67, "asymmetry": 0.72, "isotope": "33S", "quadrupole_coupling_size_MHz": 6.16, "highest_NQR_line_MHz": 3.34}, "S3": {"Vzz_1e21_V_per_m2": 3.87, "asymmetry": 0.86, "isotope": "33S", "quadrupole_coupling_size_MHz": 6.5, "highest_NQR_line_MHz": 3.63}}}, "ground_state": {"method": "r²SCAN+rVV10", "program": "dft", "energy_above_hull_meV_per_atom": 154, "magnetic_order": "ferrimagnetic", "kind_of_order_is_decided_in_this_method": false}, "notes_on_the_results": {"notes": ["By Löwdin's projections, Nb's d orbitals hold 4.23 electrons, and dxy + dx²−y² − (dxz + dyz)/2 − dz² is −0.25, with z along the axis of Vzz. These counts move charge from anions to cations, so they compare only between sites with like neighbours, and to about 0.03 electron. A positive imbalance makes Vzz more positive, but uneven p orbitals, which aren't counted, often outweigh it.", "At Fe1, Fe2, S1, S2 and S3, a coarser mesh of k-points may change the gradient by up to a quarter, or by 0.04 × 10²¹ V/m² where it is small.", "Where the asymmetry is near 1, Vzz's sign and axis say little.", "The remaining notes are on the crystal's structure and ground state.", "The magnetic order is undecided, since the lowest states are too close to rank with confidence."]}, "run_times": {"this_property": ["r²SCAN+rVV10 single point with electric field gradients, 2 runs (12 atoms, spin-polarised): 47 s (400 k-points) and 78 s (840 k-points) on 16 vCPUs (AMD EPYC).", "r²SCAN+rVV10 single point (12 atoms, 432 k-points, spin-polarised): 70 s on 16 vCPUs (AMD EPYC).", "Together these used 52 vCPU-minutes."]}}